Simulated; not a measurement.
{"formula": "BaPdF6", "space_group": "R-3", "property": "spin–orbit splittings at the band edges", "method": {"name": "r²SCAN with spin–orbit coupling", "program": "dft", "known_error": "In our tests on 11 semiconductors with no atom heavier than tellurium, r²SCAN's split-off energies were typically 5% under the measured ones (in Carrier and Wei, arXiv:cond-mat/0403409), while its gaps are usually too narrow, and its spin splittings have had only one test against measurement (Sakano et al., arXiv:1205.3005)."}, "notes": ["The bands, and so the gap, were made self-consistent with spin–orbit coupling, with no atom moved.", "The crystal has an inversion, which with time reversal keeps every level twofold, so no band's spins are split.", "Coordinates of k are in the reciprocal axes of the conventional cell.", "The remaining notes are on the crystal's structure and ground state.", "In our tests on compounds of Rh, Ir, Pd, Pt or Au with oxygen or a halogen, the gap in r²SCAN was typically 30 to 50% narrower than HSE06's, which may itself be too wide."], "structure": {"cell": {"a": 5.366, "c": 15.119}, "sites": [["Ba", "3a", 0, 0, 0], ["Pd", "3b", 0, 0, 0.5], ["F", "18f", 0.0118, 0.4331, 0.0921]], "relaxed_in": "r²SCAN", "starting_structure": "a calculated one from the Alexandria database"}, "values": {"r²SCAN_gap_without_the_coupling_eV": 2.68, "r²SCAN_gap_with_the_coupling_eV": 2.65, "valence_top_at": "zone-boundary point k = (0.5, 0, 0.5)", "conduction_bottom_at": "zone-boundary point k = (0, 0.5, 1)", "valence_spin_splitting_meV": 0, "valence_spin_splitting_coefficient_α_eV_Å": 0, "conduction_spin_splitting_meV": 0, "conduction_spin_splitting_coefficient_α_eV_Å": 0}, "ground_state": {"method": "r²SCAN", "program": "dft", "energy_above_hull_meV_per_atom": 55, "magnetic_order": "none"}, "notes_on_the_results": {"notes": ["Without the coupling, neither edge is a threefold level that lies clear of the other bands, so no split-off energy is given.", "The remaining notes are on the crystal's structure and ground state.", "The crystal lies 55 meV per atom above another structure of this formula, one built by analogy with a form of BaNiF₆, in space group R-3m."]}, "run_times": {"this_property": ["r²SCAN+SOC single point with band energies (8 atoms, 81 k-points, with a search for the band edges over many further k-points): 9 s on 16 vCPUs (AMD EPYC)."]}}